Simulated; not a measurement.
{"formula": "ZrPtBi", "space_group": "I4/mmm", "property": "one free layer's structure and bands, and the energy to peel it off the crystal", "method": {"name": "r²SCAN+rVV10", "program": "dft", "known_error": "In our tests its exfoliation energies lay within the wide scatter of measurements for three crystals and 35% under the one measurement for a fourth, and of gapless layers only graphene has been compared, whose work function it put 0.3 eV too low."}, "notes": ["Energies are for each Å² that the layer has in the crystal.", "The layer's values leave out spin–orbit coupling.", "The layer was relaxed with about 14 Å of vacuum between its images, keeping its symmetry, and wasn't tested for distortions or unstable vibrations. Its cell is converged to about 0.3% by its stress, with any steps made between relaxations in fixed cells.", "The space group and the ground state are the bulk crystal's, as are the sizes of the errors in the later notes, though their warnings about the method hold for the layer too."], "caution": "Some of these results are doubtful; see the notes after them.", "structure": {"free_layer": {"layer_group_in_its_standard_setting": "p4/nmm", "cell": {"a": 3.433, "b": 3.433, "gamma": 90.0}, "columns": ["element", "x", "y", "height_Å"], "atoms": [["Zr", 0.0, 0.0, -2.08], ["Zr", 0.5, 0.5, 2.08], ["Pt", 0.5, 0.5, -0.792], ["Pt", 0.0, 0.0, 0.792], ["Bi", 0.5, 0.5, -4.266], ["Bi", 0.0, 0.0, 4.266]], "relaxed_in": "r²SCAN+rVV10"}, "bulk_crystal": {"cell": {"a": 3.516, "c": 23.24}, "sites": [["Zr", "4e", 0, 0, 0.1632], ["Pt", "4e", 0, 0, 0.2836], ["Bi", "4e", 0, 0, 0.4241]], "relaxed_in": "r²SCAN+rVV10", "starting_structure": "a calculated one from the Alexandria database"}}, "values": {"exfoliation_energy_meV_per_Å2": 25.2, "exfoliation_energy_meV_per_atom": 52, "exfoliation_energy_without_relaxing_the_layer_meV_per_Å2": 31.6, "exfoliation_energy_from_a_better_stacking_meV_per_Å2": 34.7, "layer_band_gap_eV": 0.0, "layer_states_at_fermi_level_per_eV_per_atom": 0.5, "layer_work_function_eV": 4.36, "layer_magnetic_order": "none", "layer_thickness_between_outermost_nuclei_Å": 8.53, "layer_strain_when_freed_percent": -2.3, "layer_spacing_in_the_crystal_Å": 11.62, "shortest_contact_between_layers_Å": 3.53}, "ground_state": {"method": "r²SCAN+rVV10", "program": "dft", "energy_above_hull_meV_per_atom": 90, "magnetic_order": "none"}, "notes_on_the_results": {"notes": ["By an estimate from runs of rigid layers, the crystal would gain 9.5 meV/Å² by sliding its layers to another stacking.", "The shortest contact between the crystal's layers is Bi–Bi, which may be partly a chemical bond, unlike those in the van der Waals crystals of our tests."]}, "run_times": {"this_property": ["r²SCAN+rVV10 single point, 7 runs (6 atoms): from 8 s (256 k-points, cell with vacuum) to 2.0 min (1,536 k-points) on 4 vCPUs, summing to 6.4 min.", "r²SCAN+rVV10 single point, 8 runs (6 atoms, 1,536 k-points): 11 to 21 s each on 16 vCPUs (AMD EPYC), summing to 2.3 min.", "r²SCAN+rVV10 relaxation in a fixed cell, 4 runs (6 atoms, 256 k-points, cell with vacuum): from 6 s (5 steps) to 6 s (4 steps) on 16 vCPUs (AMD EPYC), summing to 24 s.", "r²SCAN+rVV10 single point with band energies (6 atoms, 256 k-points, bands at 100 k-points, cell with vacuum): 6 s on 16 vCPUs (AMD EPYC).", "Together these used 71 vCPU-minutes."]}}